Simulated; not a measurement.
{"formula": "RbTlNbBr6", "space_group": "C2/c", "property": "a calculation that gave no result", "of": {"calculation": "magnetocrystalline anisotropy", "settings": {"functional": "r2SCAN", "self-consistent": false}}, "method": {"name": "magnetocrystalline anisotropy, for the crystal as relaxed in r²SCAN+rVV10", "program": "dft"}, "notes": ["The remaining notes are on the crystal's structure and ground state.", "Without a U, the gap in r²SCAN+rVV10 of a compound with moments on an open d shell can be several times too narrow.", "r²SCAN+rVV10 can choose the wrong magnetic order, or give one to a crystal that really has none."], "structure": {"cell": {"a": 7.789, "b": 13.836, "c": 12.344, "beta": 90.27}, "sites": [["Rb", "4a", 0, 0, 0], ["Tl", "4e", 0, 0.3382, 0.25], ["Nb", "4e", 0, 0.6694, 0.25], ["Br", "8f", 0.1256, 0.4625, 0.6269], ["Br", "8f", 0.1344, 0.2012, 0.6265], ["Br", "8f", 0.2227, 0.1723, 0.1322]], "relaxed_in": "r²SCAN+rVV10", "starting_structure": "a calculated one from the Alexandria database"}, "ground_state": {"method": "r²SCAN+rVV10", "program": "dft", "energy_above_hull_meV_per_atom": 83, "magnetic_order": "ferromagnetic"}, "notes_on_the_results": {"notes": ["The anisotropy is not settled, since second variation couldn't be solved, and self-consistent runs alone aren't made for an order of so low a symmetry. The finest k-mesh has 24 points, with a smearing of 0.05 eV.", "The remaining notes are on the crystal's structure and ground state.", "The crystal's relaxation began in space group P-31c with 18 atoms in the primitive cell, and didn't keep that symmetry."]}, "run_times": {"this_calculation": ["r²SCAN single point with force-theorem magnetic anisotropy, stopped by an error (18 atoms, 24 k-points, spin-polarised): 1.8 min on 16 vCPUs (Intel Xeon).", "r²SCAN single point (18 atoms, 24 k-points, spin-polarised): 16 s on 16 vCPUs (AMD EPYC).", "pymatgen, Ewald sums of magnetic dipoles: 1 s on 4 vCPUs (Intel Xeon).", "Together these used 33 vCPU-minutes."]}}